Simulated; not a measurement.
{"formula": "ZrRh", "space_group": "Cmcm", "property": "relaxed structure and formation energy", "method": {"name": "r²SCAN", "program": "dft", "known_error": "On alloys and other crystals with few anions or none in our tests, it missed measured formation enthalpies by 0.05 eV per atom and volumes by 1.5% on average."}, "notes": ["A learned potential took the relaxation's first steps, and DFT finished it. No distortion of lower symmetry was looked for, except any that an order of spins or orbitals brings, so the crystal may be unstable against one.", "The hull is built from a list of measured and predicted phases of these elements, in the same method. Most of those were relaxed by a learned potential and then loosely by DFT, which in a few left the potential's cell as it was.", "In our tests the cohesive energies of 22 transition metals missed by 0.4 eV per atom on average, and a compound carries its elements' errors in proportion.", "The states at the Fermi level are averaged over about 0.1 eV.", "A label such as Zr1 counts that element's sites, in the structure's order.", "The formation energy is relative to ω-Zr (lower in r²SCAN than its usual form) and fcc Rh."], "caution": "Some of these results are doubtful; see the notes after them.", "structure": {"cell": {"a": 3.387, "b": 19.688, "c": 4.336}, "sites": [["Zr", "4c", 0, 0.0617, 0.25], ["Zr", "4c", 0, 0.8049, 0.25], ["Rh", "4c", 0, 0.4434, 0.25], ["Rh", "4c", 0, 0.6683, 0.25]], "relaxed_in": "r²SCAN", "before_relaxation": {"source": "a calculated one from the Materials Project", "space_group": "Cmcm", "cell": {"a": 3.428, "b": 19.643, "c": 4.299}, "sites": [["Zr", "4c", 0, 0.0617, 0.25], ["Zr", "4c", 0, 0.805, 0.25], ["Rh", "4c", 0, 0.4436, 0.25], ["Rh", "4c", 0, 0.668, 0.25]]}}, "values": {"formation_energy_eV_per_atom": -0.87, "energy_above_hull_meV_per_atom": 0, "cohesive_energy_eV_per_atom": 6.44, "band_gap_eV": 0.0, "states_at_fermi_level_per_eV_per_atom": 0.39, "unenhanced_sommerfeld_coefficient_mJ_per_K2_per_mol_of_atoms": 0.92, "density_g_per_cm3": 8.92, "volume_Å3_per_atom": 18.07, "magnetic_order": "none", "dimensions_of_bonding": 3, "is_polar": false, "nearest_neighbours_Å": {"Zr–Rh": 2.69}, "neighbours": {"Zr1": "8 Rh (2 at 2.70, 4 at 2.75 and 2 at 2.88 Å) and 6 Zr (2 at 3.26, 2 at 3.39 and 2 at 3.41 Å)", "Zr2": "7 Rh (1 at 2.69, 4 at 2.80 and 2 at 3.21 Å) and 8 Zr (2 at 3.39, 2 at 3.41 and 4 at 3.50 Å)", "Rh1": "8 Zr (4 at 2.75, 2 at 2.88 and 2 at 3.21 Å) and 4 Rh (2 at 3.09 and 2 at 3.11 Å)", "Rh2": "7 Zr (1 at 2.69, 2 at 2.70 and 4 at 2.80 Å) and 2 Rh at 3.09 Å"}, "lowest_mixture_of_other_formulas": [{"formula": "Zr3Rh4", "space_group": "R-3", "share_of_atoms": 0.636, "formation_energy_eV_per_atom": -0.875, "structure_is_from": "Alexandria"}, {"formula": "Zr5Rh3", "space_group": "P6_3/mcm", "share_of_atoms": 0.364, "formation_energy_eV_per_atom": -0.642, "structure_is_by_analogy": true}], "energy_above_that_mixture_meV_per_atom": -80}, "measured": ["Measured on RhZr (phase not stated): band gap 0 eV (a metal, no gap).", "Measured on ZrRh (Pm-3m): volume 17.89 Å³/atom (diffraction).", "Measured on ZrRh (Pm-3m): volume 17.24 Å³/atom (diffraction)."], "notes_on_the_results": {"notes": ["Another structure of this formula, one from the Materials Project in space group Pnma, lies 1 meV per atom below the crystal, which counts as a tie, and has nearly the same volume.", "The relaxed crystal is itself among the listed phases, one from the Materials Project, and the Materials Project or the COD lists a sample in its space group.", "No lower state came from starting with parallel spins."]}, "run_times": {"relaxation_and_ground_state": ["r²SCAN single point, 5 runs (8 atoms): from 7 s (336 k-points, light settings) to 37 s (336 k-points, spin-polarised, light settings) on 4 vCPUs, summing to 1.8 min.", "r²SCAN relaxation, 2 runs (8 atoms): 25 s (640 k-points, 6 steps) and 79 s (336 k-points, 7 steps) on 16 vCPUs (AMD EPYC).", "r²SCAN single point with band energies (8 atoms, 384 k-points, bands at 280 k-points): 12 s on 16 vCPUs (Intel Xeon).", "Together these used 38 vCPU-minutes."]}}